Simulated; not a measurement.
{"formula": "FeV3O8", "space_group": "P-1", "property": "relaxed structure and formation energy", "method": {"name": "r²SCAN+U (U = 2.5 eV on Fe and 1 eV on V)", "program": "dft", "known_error": "On oxides and halides with a U in our tests, it missed measured formation enthalpies by 0.03 eV per atom and volumes by 1% on average. Its competing phases and elements may have used any of our builds. Put on one zero, their energies agreed within 0.13 meV per atom in nine of ten, but about one magnetic run in fifty ended in another state."}, "notes": ["A learned potential took the relaxation's first steps, and DFT finished it. No distortion of lower symmetry was looked for, except any that an order of spins or orbitals brings, so the crystal may be unstable against one.", "The hull is built from a list of measured and predicted phases of these elements, in the same method. Most of those were relaxed by a learned potential and then loosely by DFT, which in a few left the potential's cell as it was.", "The energies of the metals with a U, and of O₂, F₂ and Cl₂, each have a shift that is fitted to measured formation enthalpies.", "A label such as V1 counts that element's sites, in the structure's order.", "The formation energy is relative to Fe's fitted energy, V's fitted energy and O₂'s fitted energy.", "Its gap is called direct or indirect in the zone of the magnetic cell, which is twice as large as the crystal's primitive cell and folds its bands.", "In our tests on oxides, the gap in r²SCAN with a U missed measured ones by 0.5 eV on average, and was about as often too wide as too narrow.", "r²SCAN+U can choose the wrong magnetic order, or give one to a crystal that really has none."], "caution": "Some of these results are doubtful; see the notes after them.", "structure": {"cell": {"a": 6.271, "b": 7.445, "c": 7.462, "alpha": 60.14, "beta": 67.25, "gamma": 84.9}, "sites": [["Fe", "2i", 0.0911, 0.2969, 0.0067], ["V", "2i", 0.0892, 0.7913, 0.4923], ["V", "2i", 0.3069, 0.0603, 0.6674], ["V", "2i", 0.3056, 0.5563, 0.154], ["O", "2i", 0.0077, 0.052, 0.3039], ["O", "2i", 0.0066, 0.5549, 0.7954], ["O", "2i", 0.2175, 0.6868, 0.3252], ["O", "2i", 0.2339, 0.2789, 0.4222], ["O", "2i", 0.2374, 0.1837, 0.8116], ["O", "2i", 0.2441, 0.7926, 0.9093], ["O", "2i", 0.3956, 0.408, 0.9554], ["O", "2i", 0.3948, 0.8999, 0.4539]], "relaxed_in": "r²SCAN+U (U = 2.5 eV on Fe and 1 eV on V)", "before_relaxation": {"source": "a calculated one from the Alexandria database", "space_group": "P-1", "cell": {"a": 6.389, "b": 7.536, "c": 7.541, "alpha": 60.69, "beta": 67.25, "gamma": 85.11}, "sites": [["Fe", "2i", 0.0914, 0.298, 0.0057], ["V", "2i", 0.0879, 0.7927, 0.4937], ["V", "2i", 0.3054, 0.0572, 0.6665], ["V", "2i", 0.3049, 0.555, 0.1525], ["O", "2i", 0.0072, 0.0558, 0.3041], ["O", "2i", 0.0069, 0.5532, 0.797], ["O", "2i", 0.2201, 0.6878, 0.3231], ["O", "2i", 0.2323, 0.2777, 0.4232], ["O", "2i", 0.2348, 0.1831, 0.8127], ["O", "2i", 0.2416, 0.7927, 0.9087], ["O", "2i", 0.3923, 0.4079, 0.9571], ["O", "2i", 0.3948, 0.9023, 0.454]]}}, "values": {"formation_energy_eV_per_atom": -2.25, "energy_above_hull_meV_per_atom": 18, "band_gap_eV": 0.99, "gap_is_direct": false, "least_direct_gap_eV": 1.03, "density_g_per_cm3": 4.05, "volume_Å3_per_atom": 11.51, "magnetic_order": "antiferromagnetic", "kind_of_order_is_decided_in_this_method": true, "net_moment_μB_per_formula_unit": 0.0, "dimensions_of_bonding": 3, "is_polar": false, "nearest_neighbours_Å": {"V–O": 1.66, "Fe–O": 1.93}, "neighbours": {"Fe": "6 O at 1.93 to 2.14 Å [FeO₆ octahedron, uneven bonds, angles 78 to 102°]", "V1": "6 O (1 at 1.70 and 5 at 1.91 to 2.23 Å) [VO₆ octahedron, uneven bonds, angles 75 to 105°]", "V2 and V3": "6 O at 1.66 to 2.32 Å [VO₆ octahedron, uneven bonds, angles 72 to 107°]", "O1": "3 V (1 at 1.91, 1 at 2.10 and 1 at 2.23 Å) and 1 Fe at 1.94 Å", "O2": "2 V at 1.94 and 2.02 Å and 2 Fe at 1.98 and 2.14 Å", "O3": "2 V at 1.70 and 1.86 Å (170° apart)", "O4": "3 V (1 at 1.91, 1 at 1.94 and 1 at 1.96 Å)", "O5": "1 V at 1.66 Å and 1 Fe at 1.93 Å (V–O–Fe 168°)", "O6": "2 V at 1.84 and 1.95 Å and 1 Fe at 2.02 Å", "O7": "2 V at 1.71 and 2.15 Å and 1 Fe at 1.97 Å", "O8": "3 V (1 at 1.71, 1 at 2.01 and 1 at 2.32 Å, the nearest two 150° apart)"}, "shortest_distances_of_other_pairs_Å": {"V–V": 3.01, "Fe–V": 3.04, "Fe–Fe": 3.1}, "lowest_mixture_of_other_formulas": [{"formula": "VO2", "space_group": "P2_1/c", "share_of_atoms": 0.5, "formation_energy_eV_per_atom": -2.465, "structure_is_from": "our own calculations"}, {"formula": "Fe2V4O13", "space_group": "P2_1/c", "share_of_atoms": 0.396, "formation_energy_eV_per_atom": -2.169, "structure_is_from": "the Materials Project"}, {"formula": "Fe2O3", "space_group": "R-3c", "share_of_atoms": 0.104, "formation_energy_eV_per_atom": -1.703, "structure_is_from": "the Materials Project"}], "energy_above_that_mixture_meV_per_atom": 18}, "notes_on_the_results": {"notes": ["Through its 6 O, Fe shares edges with 1 Fe and 4 V, and corners with 4 V. Through its 6 O, V1 shares edges with 1 Fe and 4 V, and corners with 2 Fe and 2 V (V–O–V 150 to 170°). Through its 6 O, V2 shares edges with 1 Fe and 3 V, and corners with 1 Fe and 3 V (V–O–V 150 to 154°). Through its 6 O, V3 shares edges with 2 Fe and 2 V, and corners with 1 Fe and 3 V (V–O–V 151 to 170°).", "Another structure of this formula, one from the Materials Project in space group Cm, lies 5 meV per atom above the crystal, which counts as a tie, and has nearly the same volume.", "Occupations of the d shells' natural orbitals, out of 1 for each spin, with U = 2.5 eV on Fe and 1 eV on V: Fe, majority 0.99 × 4, 0.98 and minority 0.26, 0.23, 0.11, 0.10, 0.09; V1, majority 0.93, 0.33 × 2, 0.29, 0.25 and minority 0.29, 0.28, 0.21, 0.19, 0.10; V2, majority 0.37, 0.35, 0.34, 0.30, 0.28 and minority 0.35, 0.34, 0.30, 0.29, 0.25; V3, majority 0.93, 0.36, 0.29, 0.26, 0.25 and minority 0.30, 0.26, 0.20, 0.19, 0.12.", "The electrons with a U may settle in several states, and this is the lowest that a search found in this cell."]}, "run_times": {"relaxation_and_ground_state": ["The learned potential PET-OMat, first guess at the structure, which DFT may not use (24 atoms): 13 s on 4 vCPUs (AMD EPYC).", "r²SCAN+U single point, 41 runs: from 9 s (24 atoms, 64 k-points, light settings) to 49 s (24 atoms, 192 k-points, spin-polarised) on 16 vCPUs (AMD EPYC), summing to 17 min.", "r²SCAN+U search for the lowest filling of the orbitals, 2 runs (spin-polarised, light settings): 52 s (48 atoms, 4 k-points) and 1.7 min (24 atoms, 8 k-points) on 4 vCPUs (AMD EPYC).", "r²SCAN+U relaxation, 4 runs (spin-polarised, 8 steps): from 37 s to 49 s (both of those: 48 atoms, 18 k-points) on 16 vCPUs (AMD EPYC), summing to 2.9 min.", "r²SCAN+U single point with band energies, 2 runs (48 atoms, 75 k-points, spin-polarised): 2.5 min (bands at 45 k-points) and 2.7 min (bands at 90 k-points) on 16 vCPUs (AMD EPYC).", "Together these used 7.0 vCPU-hours."]}}